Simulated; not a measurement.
{"reaction": "ReCp(CO)3 → ReCp(CO)2 + CO", "what": "Loss of CO from tricarbonyl(cyclopentadienyl)rhenium as a neutral molecule, in the gas", "ligands": {"Cp": "cyclopentadienyl", "CO": "carbonyl"}, "about": "Each species is calculated as one uncharged molecule in vacuum, in its lowest form found, whatever its form in a real solid, liquid or vapour. Molecules are chosen to fill series, and some have never been made.", "series": ["Loss of L from ReCp(CO)2L as a neutral molecule, in the gas"], "method": {"program": "Our DFT code, in Gaussian basis sets, with all electrons and scalar relativity (X2C).", "structures": "Shapes, conformers and spins were searched with the learned potential OrbMol-v2. The lowest few of each spin were then relaxed in PBE0-D3(BJ), which also gave the harmonic vibrations. That used x2c-TZVPPall on C and H, and the energies' basis on other atoms.", "energies": "Single points on those structures, each with a search for lower electronic states, in x2c-TZVPPall (quadruple zeta from K on) with added diffuse functions, and with no counterpoise correction. Open shells are unrestricted, and so is a singlet where that lowers it. Each species has the spin that is lowest in ωB97M-V, which is the main method. ωB97M(2) is a double hybrid. Its second-order term can fail badly for a partly filled d shell, above all in the first row.", "CCSD(T)": "On restricted Hartree–Fock orbitals, in x2c-TZVPPall, plus MP2's change on going to x2c-QZVPPall with added diffuse functions. Hf to Hg instead have cc-pwCVTZ-PP and cc-pwCVQZ-PP, with core potentials. The valence is correlated, with any shells just under it, and the rest is frozen. It isn't extrapolated to a complete basis.", "ωB97M-V in PySCF": "A repeat in a second code, PySCF, on the same structures, in def2-TZVPPD, which has core potentials beyond Kr and otherwise no relativity.", "thermal_terms": "An ideal gas at 1 bar, of rigid rotors with PBE0-D3(BJ)'s unscaled harmonic vibrations. The entropy of modes under about 100 cm⁻¹ is damped by Grimme's formula. Only one conformer counts, so entropies and free energies of floppy molecules are rough. All the methods share these terms, and the spin–orbit shift.", "charges_and_bond_orders": "Intrinsic charges and spin populations come from our DFT code's own form of intrinsic atomic orbitals, and bond orders are Wiberg–Mayer indices in similar orbitals.", "spin_orbit_coupling": "Its shift is that of self-consistent two-component PBE0, in a triple-zeta basis with spin–orbit core potentials on heavy atoms. A light degenerate radical has its first-order lowering instead, and a free F, Cl or Br atom has its hydride's shift plus that lowering (an atom's from our DFT code's built-in PBE atom)."}, "check_against_measurements": "This reaction counts as unchecked, as the check had too few cases like it. On 25 measured binding enthalpies of neutral ligands (mostly CO on transition metals, and amines and ethers on group 13), ωB97M-V is off by a mean of 13 kJ/mol (12%), and misses the marks that were set beforehand.", "check_of_the_search": "Of 139 random reactions that were searched again, with 2.5 times the effort and other random starts, 0 of 263 species and 2 of 32 saddles came out over 4 kJ/mol lower. The largest fall in a barrier was 41 kJ/mol (13%). The reaction enthalpies moved by a mean of 0.1 kJ/mol (0.04%). That leaves out 1 whose repeat hadn't ended.", "products_less_reactants": {"enthalpy_at_298_K_kJ_per_mol": {"ωB97M-V": 276.7, "PBE0-D3(BJ)": 304.7, "r²SCAN-D4": 311.3, "ωB97M(2)": 290.2, "CCSD(T)": 277.1, "ωB97M-V in PySCF": 269.2}, "agreement": "The 6 values agree on its sign. They span 42 kJ/mol, or 15% of ωB97M-V's.", "its_parts_kJ_per_mol": {"ωB97M-V electronic energy": 289.9, "spin–orbit shift": -4.9, "PBE0-D3(BJ) zero-point energy": -11.3, "heating to 298 K": 3.0}, "PBE0-D3(BJ)_entropy_at_298_K_J_per_mol_K": 150, "ωB97M-V_Gibbs_energy_at_1_bar_kJ_per_mol": {"298 K": 232, "500 K": 201, "700 K": 170}, "D3(BJ)_dispersion's_part_of_PBE0's_value_kJ_per_mol": 9.5}, "the_broken_bond_in_PBE0-D3(BJ)": {"ligand": "CO", "distances_Å": {"Re–C": 1.908}, "bond_order": 1.14, "relaxed_force_constant_N_per_m": 394, "ligand's_intrinsic_charge_e": -0.1, "ligand's_Bader_charge_e": -0.31, "electronic_energy_to_part_the_unrelaxed_fragments_kJ_per_mol": 337, "their_relaxation_afterwards_kJ_per_mol": {"the rest": -16, "the ligand": -4}}, "ceilings_on_the_rate": {"method": "A rough ceiling, as no path was searched: the equilibrium constant, times the rate at which the two products would rejoin if every collision of hard spheres 5 Å across did so, and at most kT/h. A barrier to rejoining, a change of spin or the need to line up makes the real rate lower, perhaps by powers of ten. It's the forward rate alone, in the high-pressure limit, so a small molecule at a reactor's pressure can be far slower, and a surface far faster. The rates aren't checked against measurements, and an error of 10 kJ/mol changes one 8-fold at 300 °C. The methods share their entropies, whose error can be tenfold too, and isn't in the spread.", "200 °C": {"log10_of_the_rate_per_s": {"ωB97M-V": -12.7, "PBE0-D3(BJ)": -15.8, "r²SCAN-D4": -16.5, "ωB97M(2)": -14.2, "CCSD(T)": -12.8}, "spread_across_methods_in_powers_of_ten": 3.8, "in_ωB97M-V": {"set_by": "the products' parting", "ΔH_kJ_per_mol": 276, "log10_of_the_prefactor_of_exp(−ΔH/RT)_per_s": 17.7}}, "300 °C": {"log10_of_the_rate_per_s": {"ωB97M-V": -7.4, "PBE0-D3(BJ)": -10.0, "r²SCAN-D4": -10.6, "ωB97M(2)": -8.6, "CCSD(T)": -7.4}, "spread_across_methods_in_powers_of_ten": 3.2, "in_ωB97M-V": {"set_by": "the products' parting", "ΔH_kJ_per_mol": 275, "log10_of_the_prefactor_of_exp(−ΔH/RT)_per_s": 17.7}}, "400 °C": {"log10_of_the_rate_per_s": {"ωB97M-V": -3.7, "PBE0-D3(BJ)": -5.8, "r²SCAN-D4": -6.4, "ωB97M(2)": -4.7, "CCSD(T)": -3.7}, "spread_across_methods_in_powers_of_ten": 2.7, "in_ωB97M-V": {"set_by": "the products' parting", "ΔH_kJ_per_mol": 274, "log10_of_the_prefactor_of_exp(−ΔH/RT)_per_s": 17.6}}}, "species": [{"species": "ReCp(CO)3", "name": "tricarbonyl(cyclopentadienyl)rhenium", "formula": "C8H5O3Re", "spin": "singlet", "spins_tried": ["singlet", "triplet", "quintet"], "starts_relaxed": {"by the learned potential": 38, "by DFT, until clearly higher": 5}, "in_PBE0-D3(BJ)": {"bonds_to_the_centre": [{"ligand": "Cp", "count": 1, "binds": "by 5 of its 5 possible donor atoms", "distances_Å": {"Re–C": [2.299, 2.299, 2.304, 2.304, 2.308]}, "sum_of_those_bonds'_orders": 1.21, "ligand's_intrinsic_charge_e": -0.27}, {"ligand": "CO", "count": 3, "distances_Å": {"Re–C": 1.908}, "bond_order": 1.14, "relaxed_force_constant_N_per_m": 394, "ligand's_intrinsic_charge_e": -0.1}], "angles_degrees": {"C–Re–C": [89], "C–Re–Cp": [126]}, "centre's_charge_e": {"intrinsic": 0.57, "Bader": 1.22}, "dipole_moment_D": 4.77, "highest_filled_level_eV": -6.83, "orbital_gap_eV": 6.17, "zero_point_energy_kJ_per_mol": 292.1, "entropy_at_298_K_J_per_mol_K": 446, "strongest_harmonic_infrared_bands_[cm⁻¹,km/mol]": [[534, 59], [625, 53], [639, 49], [2047, 2348], [2127, 769]], "atoms_Å": "Re 0.000 0.000 0.000; C 1.436 1.362 1.170; C 0.744 0.559 2.107; C -0.644 0.889 2.026; C -0.792 1.892 1.038; C 0.493 2.197 0.506; H 2.500 1.349 0.992; H 1.187 -0.161 2.776; H -1.434 0.462 2.621; H -1.722 2.352 0.743; H 0.713 2.940 -0.243; C -0.446 -1.825 0.331; O -0.715 -2.913 0.584; C -1.287 0.036 -1.409; O -2.078 0.105 -2.238; C 1.310 -0.573 -1.264; O 2.131 -0.882 -2.005"}}, {"species": "ReCp(CO)2", "name": "dicarbonyl(cyclopentadienyl)rhenium", "formula": "C7H5O2Re", "spin": "singlet", "spins_tried": ["singlet", "triplet", "quintet"], "electronic_energies_of_other_low_spins_over_this_one_kJ_per_mol": {"triplet": {"ωB97M-V": 24.9, "PBE0-D3(BJ)": 25.3, "r²SCAN-D4": 21.1, "ωB97M(2)": 41.5}}, "starts_relaxed": {"by the learned potential": 58, "by DFT, until clearly higher": 3}, "in_PBE0-D3(BJ)": {"bonds_to_the_centre": [{"ligand": "Cp", "count": 1, "binds": "by 5 of its 5 possible donor atoms", "distances_Å": {"Re–C": [2.175, 2.175, 2.283, 2.284, 2.301]}, "sum_of_those_bonds'_orders": 1.75, "ligand's_intrinsic_charge_e": -0.24}, {"ligand": "CO", "count": 2, "distances_Å": {"Re–C": 1.898}, "bond_order": 1.25, "relaxed_force_constant_N_per_m": 385, "ligand's_intrinsic_charge_e": -0.16}], "angles_degrees": {"C–Re–C": [91], "C–Re–Cp": [124]}, "centre's_charge_e": {"intrinsic": 0.55, "Bader": 1.07}, "dipole_moment_D": 4.25, "highest_filled_level_eV": -6.11, "orbital_gap_eV": 3.31, "zero_point_energy_kJ_per_mol": 267.4, "entropy_at_298_K_J_per_mol_K": 398, "strongest_harmonic_infrared_bands_[cm⁻¹,km/mol]": [[532, 24], [623, 38], [818, 29], [2007, 1352], [2065, 1058]], "atoms_Å": "Re 0.000 0.000 0.000; C 1.461 1.336 -0.900; C 1.381 1.757 0.468; C 1.803 0.665 1.265; C 2.205 -0.408 0.432; C 1.969 -0.001 -0.923; H 1.239 1.939 -1.766; H 1.062 2.723 0.824; H 1.810 0.649 2.345; H 2.612 -1.351 0.756; H 2.194 -0.573 -1.808; C -1.444 0.913 -0.826; O -2.233 1.532 -1.396; C -0.480 -1.622 -0.862; O -0.664 -2.595 -1.454"}}, {"species": "CO", "name": "carbon monoxide", "formula": "CO", "smiles": "[C-]#[O+]", "spin": "singlet"}], "run_times": ["search over shapes, conformers and spins, with the learned potential OrbMol-v2, 3 runs (2 to 17 atoms): 11 to 241 s each on 4 vCPUs (AMD EPYC, Intel Xeon).", "PBE0-D3(BJ) relaxations and vibrations, in our DFT code, 2 runs (15 to 17 atoms): 1,529 to 1,970 s each on 8 vCPUs (AMD EPYC).", "single points in four functionals, with PBE0's charges and bond orders, in our DFT code, 3 runs (15 to 17 atoms): 318 to 714 s each on 8 vCPUs (AMD EPYC).", "PBE0-D3(BJ) relaxations and vibrations, in our DFT code (2 atoms): 6 s on 4 vCPUs (AMD EPYC).", "single points in four functionals, with PBE0's charges and bond orders, in our DFT code (2 atoms): 9 s on 4 vCPUs (AMD EPYC).", "PBE0 single points without and with spin–orbit coupling, in our DFT code, 2 runs (15 to 17 atoms): 25 to 28 s each on 8 vCPUs (AMD EPYC).", "CCSD(T) in a triple-zeta basis, and MP2 in a quadruple-zeta one, in our DFT code (17 atoms): 26 s on one H200.", "CCSD(T) in a triple-zeta basis, and MP2 in a quadruple-zeta one, in our DFT code (15 atoms): 425 s on 32 vCPUs (AMD EPYC).", "PBE0 single points without and with spin–orbit coupling, in our DFT code (2 atoms): 3 s on 4 vCPUs (AMD EPYC).", "CCSD(T) in a triple-zeta basis, and MP2 in a quadruple-zeta one, in our DFT code (2 atoms): 3 s on 4 vCPUs (AMD EPYC).", "PBE0-D3(BJ) single points of the two unrelaxed fragments, in our DFT code (15 atoms): 72 s on 8 vCPUs (AMD EPYC)."]}